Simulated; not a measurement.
{"material": "amorphous Hf₈₇Lu₁₃ oxynitride with 31% N", "family": "amorphous high-κ oxides", "design": {"base": "Hf", "second": "Lu", "second_percent": 13, "third": null, "third_percent": 0, "fourth": null, "fourth_percent": 0, "nitrogen": 31}, "nominal_atomic_percent": {"Hf": 32.52, "Lu": 4.86, "N": 19.41, "O": 43.21}, "method": "One cell of this glass, which learned potentials quenched from the melt and DFT then relaxed. One cell's values scatter about the glass's. Springs kept the hot anions from pairing. So fast a quench leaves more disorder than a real glass has, and the composition may really crystallise or unmix. VASP then calculated the cells in r²SCAN+rVV10 at one k-point, without spin. A cell counts as relaxed if no force is over 0.15 eV/Å. A learned potential proposes how the ions follow a strain or a field, and directions in which it slides are pinned. That can leave one cell's modulus a fifth too high. The moduli are Voigt's averages, an upper bound. Neighbours are counted within 1.32 times the cation's usual distance to its three nearest anions, and their means are over the cations. The mean bond length averages each kind of bond's median. The formation energy is from the elements' crystals and molecules, whose runs had their own cutoff and k-meshes, with no correction. The electrons' responses are plain r²SCAN's. The spectrum is of independent electrons on a finer mesh, with the empty bands raised by HSE06's shift. Tauc's line is fitted where α is 30,000 to 200,000 per cm, and no gap is given where it ends well below the cells' lowest transitions. The index is at 633 nm, from ε∞ in a finite field, with that spectrum's dispersion.", "check_against_measurements": {"summary": "Against measurements on dense films and bulk glasses of oxides and oxynitrides, this method's mean error, and its root-mean-square error in a change, were: density 1% low and 5% (45 cases); Young's modulus 18% low and 21% (29 cases); index 1% high and 3% (34 cases); dielectric constant κ 3% low and 37% (76 cases); Tauc gap 13% low and 23% (31 cases, and 1 with no value). Over amorphous materials of all sorts, they were 1% high and 2% for 50 bond lengths, and 1% high and 13% for 53 coordination numbers. No formation energy or thermal conductivity was compared.", "properties": {"density": {"bar": "met", "least_change_taken_as_resolved": "12%"}, "Young's modulus": {"bar": "missed, with an error in a change of 21% (23% among films), against a bar of 11% and 64% for predicting no change", "least_change_taken_as_resolved": "26%"}, "refractive index": {"bar": "missed, with an error in a change of 4.1% among films, against a bar of 3.5% and 19% for predicting no change", "least_change_taken_as_resolved": "7%"}, "dielectric constant κ": {"bar": "missed, with an error in a change of 37% (45% among films), against a bar of 15% and 90% for predicting no change", "least_change_taken_as_resolved": "57%"}, "Tauc gap": {"bar": "missed, with an error in a change of 23%, against a bar of 9% and 39% for predicting no change", "least_change_taken_as_resolved": "26%"}, "mean bond length": {"bar": "missed, with an error in a change of 2.7% among films, against a bar of 2% and 22% for predicting no change", "least_change_taken_as_resolved": "4%"}, "mean coordination number": {"bar": "missed, with an error in a change of 13% (15% among films), against a bar of 10% and 69% for predicting no change", "least_change_taken_as_resolved": "17%"}}}, "atoms_in_the_cell": {"Hf": 32, "Lu": 5, "N": 19, "O": 43}, "density_g_per_cm3": 9.957, "youngs_modulus_gpa": 158.716, "mean_coordination": 6.081, "mean_bond_length_angstrom": 2.144, "formation_energy_ev_per_atom": -3.08, "static_dielectric_constant": 20.299, "refractive_index": 2.331, "tauc_gap_ev": 3.477, "bulk_modulus_gpa": 149.932, "shear_modulus_gpa": 59.957, "electronic_dielectric_constant": 5.166, "hse06_gap_between_levels_at_gamma_ev": 3.719, "failures": [], "structure_from_the_learned_potential": {"cubic_cell_side_angstrom": 10.814, "positions_angstrom": {"Hf": [[0.593, 8.143, 5.877], [6.779, 2.732, 0.538], [8.054, 9.191, 6.258], [3.561, 3.074, 10.431], [0.749, 2.571, 8.405], [4.615, 7.888, 6.215], [10.179, 9.696, 3.053], [6.341, 0.525, 8.487], [1.742, 8.579, 1.053], [7.347, 5.921, 6.247], [4.039, 3.045, 6.628], [2.728, 5.959, 4.517], [3.09, 9.281, 3.811], [10.529, 4.008, 0.325], [7.881, 3.552, 8.314], [5.058, 10.497, 0.903], [5.214, 5.356, 8.861], [3.691, 8.42, 9.475], [3.254, 0.22, 8.001], [0.041, 9.648, 8.694], [7.006, 8.024, 9.318], [7.293, 7.408, 3.198], [1.116, 0.711, 5.442], [8.284, 10.184, 0.606], [8.449, 4.495, 2.764], [5.514, 4.556, 3.862], [5.398, 0.535, 4.7], [9.441, 7.162, 0.208], [0.015, 6.558, 2.978], [1.419, 0.727, 0.217], [9.806, 5.988, 8.121], [3.893, 6.432, 1.484]], "Lu": [[10.324, 2.078, 2.763], [3.056, 2.559, 3.341], [0.192, 4.021, 5.526], [8.662, 1.681, 5.72], [2.015, 5.628, 8.999]], "N": [[2.174, 7.0, 2.704], [8.639, 6.378, 1.957], [8.238, 6.399, 9.464], [10.688, 4.588, 2.374], [3.683, 9.149, 1.683], [4.851, 1.119, 7.084], [2.655, 7.797, 5.439], [4.788, 9.389, 4.84], [6.457, 3.883, 9.818], [7.018, 9.539, 7.905], [9.217, 9.034, 10.014], [4.972, 2.764, 4.676], [7.731, 1.735, 7.66], [10.671, 8.122, 1.644], [4.537, 10.402, 9.673], [8.893, 4.655, 6.818], [1.716, 9.531, 9.972], [7.369, 5.44, 4.266], [3.709, 3.975, 8.475]], "O": [[1.107, 10.432, 1.915], [0.508, 7.506, 7.871], [8.181, 9.116, 2.497], [4.971, 1.853, 0.402], [6.091, 6.972, 7.641], [7.336, 0.057, 5.209], [1.521, 3.793, 10.132], [10.635, 2.061, 6.592], [0.047, 0.774, 9.226], [9.757, 3.487, 9.257], [2.652, 2.0, 1.285], [6.15, 4.427, 7.172], [3.602, 6.72, 8.186], [1.507, 10.221, 7.075], [4.081, 4.926, 0.168], [0.719, 4.586, 7.611], [6.922, 7.839, 5.211], [9.372, 0.388, 1.891], [10.809, 5.946, 10.173], [9.963, 9.657, 6.74], [4.7, 5.987, 5.213], [6.562, 9.172, 0.37], [0.62, 6.126, 4.987], [3.838, 9.125, 7.589], [5.272, 7.211, 10.132], [5.582, 0.519, 2.711], [1.105, 2.389, 4.157], [2.282, 1.915, 6.903], [7.275, 0.869, 10.511], [8.724, 3.217, 1.148], [2.608, 7.079, 10.72], [10.09, 0.529, 4.41], [3.018, 0.549, 4.352], [2.563, 4.135, 5.41], [2.462, 1.56, 9.416], [9.876, 8.038, 4.331], [6.498, 3.839, 2.243], [9.149, 3.162, 4.215], [8.836, 7.289, 6.868], [1.074, 9.629, 4.453], [5.574, 6.765, 2.489], [3.689, 4.781, 2.895], [0.125, 2.102, 0.703]]}}, "structure_relaxed_by_dft": {"cubic_cell_side_angstrom": 10.794, "positions_angstrom": {"Hf": [[0.606, 8.129, 5.88], [6.745, 2.699, 0.565], [8.04, 9.189, 6.232], [3.552, 3.065, 10.406], [0.742, 2.55, 8.398], [4.612, 7.888, 6.203], [10.187, 9.681, 3.053], [6.326, 0.523, 8.489], [1.737, 8.531, 1.035], [7.317, 5.912, 6.238], [4.03, 3.07, 6.615], [2.718, 5.946, 4.514], [3.053, 9.249, 3.762], [10.518, 4.004, 0.31], [7.851, 3.566, 8.328], [5.09, 10.436, 0.893], [5.209, 5.349, 8.887], [3.676, 8.407, 9.454], [3.238, 0.227, 7.977], [0.038, 9.636, 8.665], [6.995, 7.998, 9.287], [7.271, 7.439, 3.214], [1.097, 0.707, 5.438], [8.307, 10.137, 0.591], [8.404, 4.502, 2.736], [5.494, 4.593, 3.839], [5.355, 0.531, 4.709], [9.401, 7.114, 0.204], [0.012, 6.564, 2.98], [1.427, 0.715, 0.253], [9.786, 5.969, 8.096], [3.922, 6.465, 1.441]], "Lu": [[10.293, 2.095, 2.744], [3.066, 2.552, 3.346], [0.163, 4.017, 5.52], [8.611, 1.727, 5.715], [2.01, 5.626, 8.971]], "N": [[2.17, 7.048, 2.711], [8.606, 6.404, 1.984], [8.194, 6.318, 9.443], [10.657, 4.602, 2.36], [3.757, 9.015, 1.603], [4.836, 1.125, 7.06], [2.653, 7.798, 5.419], [4.774, 9.35, 4.763], [6.431, 3.854, 9.83], [7.019, 9.537, 7.89], [9.175, 8.959, 9.956], [4.978, 2.789, 4.666], [7.725, 1.739, 7.685], [10.633, 8.119, 1.622], [4.546, 10.376, 9.649], [8.878, 4.626, 6.782], [1.716, 9.516, 9.952], [7.356, 5.459, 4.247], [3.692, 3.975, 8.458]], "O": [[1.269, 10.369, 1.981], [0.532, 7.481, 7.861], [8.162, 9.177, 2.524], [4.951, 1.812, 0.354], [6.074, 6.97, 7.644], [7.299, 0.071, 5.209], [1.528, 3.795, 10.117], [10.604, 2.037, 6.589], [0.029, 0.767, 9.236], [9.736, 3.495, 9.239], [2.663, 1.993, 1.289], [6.141, 4.427, 7.189], [3.612, 6.726, 8.16], [1.5, 10.196, 7.061], [4.089, 4.92, 0.155], [0.703, 4.558, 7.598], [6.877, 7.836, 5.235], [9.556, 0.332, 1.742], [10.78, 5.937, 10.139], [9.951, 9.637, 6.722], [4.683, 5.973, 5.233], [6.591, 9.094, 0.369], [0.621, 6.121, 4.985], [3.839, 9.131, 7.57], [5.247, 7.187, 10.145], [5.504, 0.562, 2.7], [1.093, 2.377, 4.15], [2.268, 1.906, 6.905], [7.249, 0.823, 10.527], [8.705, 3.181, 1.149], [2.578, 7.04, 10.673], [10.035, 0.54, 4.38], [3.012, 0.545, 4.385], [2.54, 4.117, 5.396], [2.446, 1.543, 9.421], [9.841, 8.024, 4.32], [6.463, 3.836, 2.232], [9.115, 3.196, 4.199], [8.805, 7.284, 6.869], [1.05, 9.615, 4.463], [5.578, 6.724, 2.509], [3.66, 4.806, 2.885], [0.175, 2.133, 0.699]]}}, "run_times": ["melt and quench on the learned potential PET-MAD-S 1.6 (with VASP's single points, to correct its pressure), 6 runs (96 to 102 atoms): 4,231 to 6,561 s each on 4 vCPUs (Intel Xeon).", "r²SCAN+rVV10 relaxation in VASP, 6 runs (96 to 102 atoms): 1,178 to 6,562 s each on 16 vCPUs (AMD EPYC, Intel Xeon).", "r²SCAN response to a field in VASP, 3 runs (99 to 102 atoms): 1,319 to 6,287 s each on 16 vCPUs (AMD EPYC, Intel Xeon).", "r²SCAN+rVV10 force constants in VASP, 3 runs (99 to 102 atoms): 762 to 1,410 s each on 16 vCPUs (AMD EPYC, Intel Xeon).", "r²SCAN+rVV10 elastic constants in VASP, 5 runs (96 to 102 atoms): 1,062 to 2,000 s each on 16 vCPUs (AMD EPYC, Intel Xeon).", "HSE06 levels in VASP, 3 runs (99 to 102 atoms): 432 to 490 s each on 16 vCPUs (AMD EPYC).", "r²SCAN optical spectrum in VASP, 3 runs (99 to 102 atoms): 618 to 1,113 s each on 16 vCPUs (AMD EPYC, Intel Xeon)."]}